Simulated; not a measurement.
{"formula": "TmMo2O7F", "space_group": "P2/c", "property": "refractive index and optical absorption", "method": {"name": "r²SCAN by independent particles, moved to HSE06's gap, without excitons, local fields, phonons or spin–orbit coupling", "program": "our DFT code", "known_error": "We have no test with 4f electrons held in the core, and in our tests on 54 other crystals with direct gaps over 1.2 eV, it missed the refractive index measured below the gap by 3% on average."}, "notes": ["The 4f electrons of Tm are held in the core, so every transition from or to them is missing, and the real crystal can absorb light below these onsets.", "The onsets share the error of HSE06's gap. In our tests on 35 oxides of early transition metals to which it gave over 4 eV, HSE06's gap was always wider than the measured one, mostly an edge of absorption, by 1.0 eV on average.", "Coordinates of k are in the reciprocal axes of the conventional cell.", "The remaining notes are on the crystal's structure and ground state.", "Tm is calculated as trivalent, with its 4f electrons held in the core, so their moment and levels are left out. Its PAW file is pslibrary's, regenerated with an added f projector that was set by agreement with VASP.", "Tm's empty 4f level may really lie below the conduction band, and narrow the gap.", "The gap in r²SCAN is usually too narrow, unless a real 4f level lies inside it."], "structure": {"cell": {"a": 4.211, "b": 6.498, "c": 11.312, "beta": 90.44}, "sites": [["Tm", "2e", 0, 0.2069, 0.25], ["Mo", "4g", 0.0978, 0.3264, 0.5938], ["O", "2e", 0, 0.5614, 0.25], ["O", "4g", 0.0007, 0.3488, 0.0663], ["O", "4g", 0.0174, 0.0715, 0.6292], ["O", "4g", 0.4976, 0.3397, 0.9033], ["F", "2f", 0.5, 0.206, 0.25]], "relaxed_in": "r²SCAN", "starting_structure": "a calculated one from the Open Quantum Materials Database"}, "values": {"refractive_index_at_long_wavelengths": 2.04, "electronic_permittivity": 4.18, "refractive_index_at_589_nm": 2.1, "refractive_index_at_589_nm_by_polarisation": {"at 9° from a": 2.09, "along b": 2.1, "nearly perpendicular to the ab plane": 2.12}, "birefringence_at_long_wavelengths": 0.023, "birefringence_at_589_nm": 0.031, "abbe_number": 24, "onset_of_direct_absorption_at_1_per_μm_eV": 4.86, "onset_above_band_gap_eV": 0.47, "onset_of_direct_absorption_at_10_per_μm_eV": 4.98, "direct_absorption_at_589_nm_per_μm": 0, "efficiency_of_an_ideal_solar_cell_0.5_μm_thick_by_direct_absorption_percent": 0.0}, "ground_state": {"method": "r²SCAN", "program": "our DFT code", "energy_above_hull_meV_per_atom": 0, "magnetic_order_without_4f_moments": "none"}, "notes_on_the_results": {"notes": ["Every transition is moved up by 1.07 eV, which makes the least direct gap 4.58 eV, as in HSE06. The band gap in HSE06 is 4.39 eV, and without phonons nothing is absorbed between the two.", "The transition across r²SCAN's least direct gap, at a point near k = (0.5, 0.29, 0), is weak: its Kane energy 2|p|²/m is 0.02 eV, as a mean over polarisations. The first transition at that point whose mean Kane energy is 1 eV or more lies 0.89 eV higher.", "Some polarisation reaches 1 per μm at 4.73 eV, and at 4.90 eV all of them do, a spread of 0.17 eV. The first polarisation lies at 25° from c and the last along b, 90° apart.", "Up to 12 eV, the mean ε₂, smoothed by 0.1 eV, has peaks of 7.8 at 6.0 eV and 4.8 at 9.9 eV."]}, "run_times": {"this_property": ["Our DFT code, HSE06 single point with band energies (22 atoms, 24 k-points, bands at 7 k-points): 3.1 min on 16 vCPUs (Intel Xeon).", "Our DFT code, r²SCAN single point with independent-particle optics (22 atoms, 60 k-points, 30-point k-mesh for the optics, 185 bands, k·p interpolation between the k-points): 97 s on 4 vCPUs (Intel Xeon).", "Our DFT code, r²SCAN single point with independent-particle optics (22 atoms, 60 k-points, 1 k-point for the optics, 69 empty bands): 41 s on 4 vCPUs (Intel Xeon).", "Together these used 59 vCPU-minutes."]}}